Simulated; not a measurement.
{"material": "C2/c Cu₆Sn₅(001) on Fd-3m SrPd₂(100)", "family": "joints between two conductors", "design": {"substrate": "SrPd2", "film": "Cu6Sn5", "fit": 1}, "method": "One abrupt interface between two stoichiometric slabs in vacuum, at 0 K, with the film strained to the substrate. Indices are on the axes of each space group's standard setting. Each crystal was relaxed beforehand in r²SCAN+rVV10 in VASP. The learned potential PET-MAD ranked its faces and endings, and with D3 chose the arrangement, and but for magnetic metals and some other magnets set the film's thinning and inner displacements and each slab's far face, which DFT holds as they are. r²SCAN+rVV10 in our DFT code (PAW, 480 eV, dipole correction) relaxed up to 6 Å on each side of the interface, and the same atoms of each slab alone, for up to three pairs of endings. The values are those of the pair with the highest work of separation less the cost of its two cuts, which is the potential's less what the bare slabs gain in DFT.", "check_against_measurements": {"summary": "The works were compared with published values for 30 pairs. The 6 pairs of solid elements, whose values rest on estimated surface energies, were 0.27 J/m² off (root mean square), but the 24 of a metal on a carbide, nitride or boride, mostly measured as liquid drops and then raised by 28% (the median by which the solid metals' calculated surface energies exceed their liquids' measured surface tensions), were 1.3 J/m² too high on average, and their differences hardly beat predicting none (1.15 against 1.26 J/m²). The work functions of 41 faces, nearly all of elements, were 0.31 eV off, and 0.11 eV too low on average. Works between other compounds, and the distance, are unchecked. About a fifth of the library was added after this comparison: most of its magnets, ordered alloys and semimetals, every crystal of over 24 atoms, and those with Pr, Nd or a noble gas.", "properties": {"work of separation": {"bar": "missed, with an error in a change of 1.18 J/m², against a bar of 0.45 and 1.44 for predicting no change", "least_change_taken_as_resolved": "1.45 J/m²"}, "contact potential": {"bar": "missed, with an error in a change of 0.41 eV, against a bar of 0.30 and 0.82 for predicting no change", "least_change_taken_as_resolved": "0.45 eV"}}}, "warnings": ["Nothing tests how far the two crystals would react in time, or whether this interface could be grown. Other faces, endings or oxygen contents can give very different values."], "caution": "Some of these results are doubtful; see the notes after them.", "substrate": {"formula": "SrPd2", "space_group": "Fd-3m", "lattice_lengths_A": [7.834, 7.834, 7.834], "face": "(100)", "cells_in_the_ending": 1, "outer_planes_before_relaxing": "Pd₂, Sr at 1.0 Å, Pd₂ at 2.0 Å, Sr at 2.9 Å", "on_the_relaxed_bare_face": "each element's outermost atom lies at a depth of 0.0 Å for Pd and 0.3 Å for Sr", "bare_work_function_eV": 3.85}, "film": {"formula": "Cu6Sn5", "space_group": "C2/c", "lattice_lengths_A": [10.944, 7.237, 9.824], "face": "(001)", "cells_in_the_ending": 1, "outer_planes_before_relaxing": "Cu, Sn at 0.3 Å, Cu at 0.9 Å, CuSn at 1.4 Å", "on_the_relaxed_bare_face": "each element's outermost atom lies at a depth of 0.0 Å for Sn and 0.3 Å for Cu", "note": "The lattice lengths are the unstrained crystal's, and the bare levels the strained film's.", "bare_work_function_eV": 4.54}, "fit": "3 cells of Cu₆Sn₅(001) on 4 of SrPd₂(100), with [100] along [011], in 122.7 Å² and 171 atoms; the film is strained by +2.1% and +1.2% in the plane and −1.4% along its normal", "values": {"work_of_separation_J_per_m2": 2.43, "shortest_distance_across_A": 2.46, "contact_potential_eV": 0.69}, "standard_errors": {}, "definitions": {"work_of_separation_J_per_m2": "The energy to part the interface into two relaxed slabs, with the film still strained.", "shortest_distance_across_A": "The shortest distance between an atom of the substrate and one of the film.", "contact_potential_eV": "The film's work function less the substrate's, on the bare faces that join."}, "search": ["the learned potential PET-MAD, with D3's dispersion, relaxed 96 placings of 9 pairs of endings, and has a work of separation of 2.64 J/m² for this one", "SrPd₂ ends, before relaxing and in one cell of its face, in Pd₂, Sr at 1.0 Å, Pd₂ at 2.0 Å, Sr at 2.9 Å", "Cu₆Sn₅ ends, before relaxing and in one cell of its face, in Cu, Sn at 0.3 Å, Cu at 0.9 Å, CuSn at 1.4 Å"], "other_endings": ["in the same DFT with SrPd₂ ending in Pd, Sr at 1.0 Å, Pd₂ at 2.0 Å, Sr at 2.9 Å (the cut goes through a plane of Pd₂, and leaves it partly filled, with Pd), which ranks 0.15 J/m² behind: contact potential +1.39 eV and work of separation 2.39 J/m², with a bare work function of 3.15 eV for SrPd₂ and Cu–Pd nearest across (its joined cell's furthest atom, of Cu, moved 2.72 Å; less sure, for a rearranged joined cell, a rearranged bare slab and the start of a reaction or of mixing)", "in the same DFT with SrPd₂ ending in Pd, Sr at 1.0 Å, Pd₂ at 2.0 Å, Sr at 2.9 Å (the cut goes through a plane of Pd₂, and leaves it partly filled, with Pd) and Cu₆Sn₅ ending in Cu, CuSn at 0.9 Å, Sn at 1.3 Å, Cu at 2.1 Å, which ranks 0.36 J/m² behind: contact potential +1.34 eV and work of separation 2.21 J/m², with a bare work function of 3.15 eV for SrPd₂, a bare work function of 4.49 eV for Cu₆Sn₅ and Cu–Pd nearest across (its joined cell's furthest atom, of Cu, moved 2.58 Å; less sure, for a rearranged joined cell, a rearranged bare slab and the start of a reaction or of mixing)"], "bonding": "shortest distance across 2.46 Å (Cu–Pd, the film's atom first); contacts within 1.17 times their covalent radii and 0.7 Å of both atoms' shortest: Cu–Pd 15.5 per nm² at 2.46–3.16 Å, Sn–Pd 13.9 per nm² at 2.63–3.20 Å, Cu–Sr 7.3 per nm² at 3.04–3.69 Å, Sn–Sr 5.7 per nm² at 3.26–3.47 Å", "structure": {"cell_A": [[-11.078, 0.0, 0.0], [-5.539, -11.078, 0.0], [0.0, 0.0, 38.4]], "symbols": "Sr Pd Pd Sr Pd Pd Sr Pd Pd Sr Pd Pd Sr Pd Pd Sr Pd Pd Sr Pd Pd Sr Pd Pd Sr Pd Pd Sr Pd Pd Sr Pd Pd Sr Pd Pd Sr Pd Pd Sr Pd Pd Sr Pd Pd Sr Pd Pd Sr Pd Pd Sr Pd Pd Sr Pd Pd Sr Pd Pd Sr Pd Pd Sr Pd Pd Sr Pd Pd Sr Pd Pd Sn Cu Sn Cu Sn Cu Cu Sn Cu Sn Cu Sn Cu Sn Cu Sn Cu Cu Sn Cu Sn Cu Sn Cu Sn Cu Sn Cu Cu Sn Cu Sn Cu Sn Cu Sn Cu Sn Cu Cu Sn Cu Sn Cu Sn Cu Sn Cu Sn Cu Cu Sn Cu Sn Cu Sn Cu Sn Cu Sn Cu Cu Sn Cu Sn Cu Sn Cu Sn Cu Sn Cu Cu Sn Cu Sn Cu Sn Cu Sn Cu Sn Cu Cu Sn Cu Sn Cu Sn Cu Sn Cu Sn Cu Cu Sn Cu Sn Cu", "substrate_atoms": 72, "positions_from_the_learned_potential_A": [[-5.54, -5.53, 6.64], [-9.65, -2.77, 7.74], [-6.97, -2.77, 7.74], [-8.31, -5.54, 8.78], [-11.08, -1.37, 9.62], [-11.08, -4.16, 9.63], [-8.31, -2.77, 10.67], [-6.92, -5.54, 11.61], [-9.69, -5.54, 11.61], [-5.51, -2.77, 12.67], [-8.32, -4.13, 13.52], [-8.32, -1.37, 13.53], [-10.72, -5.6, 14.68], [-9.72, -2.71, 15.48], [-6.92, -2.75, 15.46], [-8.14, -4.22, 17.67], [-11.14, -1.49, 17.64], [-11.18, -4.13, 17.36], [-11.08, -5.53, 6.64], [-4.11, -2.77, 7.74], [-1.43, -2.77, 7.74], [-2.77, -5.54, 8.78], [-5.54, -1.37, 9.62], [-5.54, -4.16, 9.63], [-2.77, -2.77, 10.67], [-12.46, -5.54, 11.61], [-4.16, -5.54, 11.61], [-11.11, -2.81, 12.63], [-2.8, -4.1, 13.53], [-2.81, -1.36, 13.59], [-5.92, -5.59, 14.79], [-4.16, -2.66, 15.6], [-1.44, -2.71, 15.51], [-2.8, -5.48, 16.2], [-6.09, -1.47, 17.71], [-5.19, -4.17, 17.52], [-5.54, -11.07, 6.64], [-9.65, -8.31, 7.74], [-6.97, -8.31, 7.74], [-8.31, -11.08, 8.78], [-11.08, -6.91, 9.62], [-11.08, -9.7, 9.63], [-8.31, -8.31, 10.67], [-6.92, -11.08, 11.61], [-9.69, -11.08, 11.61], [-5.53, -8.28, 12.61], [-8.28, -9.77, 13.57], [-8.29, -7.02, 13.5], [-5.79, -0.01, 14.83], [-9.68, -8.5, 15.46], [-6.9, -8.44, 15.56], [-2.76, -0.02, 16.82], [-10.99, -6.94, 17.32], [-10.97, -9.7, 17.65], [-11.08, -11.07, 6.64], [-15.19, -8.31, 7.74], [-12.51, -8.31, 7.74], [-13.85, -11.08, 8.78], [-5.54, -6.91, 9.62], [-5.54, -9.7, 9.63], [-13.85, -8.31, 10.67], [-12.46, -11.08, 11.61], [-15.23, -11.08, 11.61], [-11.07, -8.37, 12.6], [-13.86, -9.66, 13.51], [-13.82, -6.87, 13.48], [-10.99, -0.04, 14.56], [-4.16, -8.17, 15.35], [-12.4, -8.24, 15.36], [-13.66, -8.54, 17.97], [-5.64, -6.97, 17.65], [-5.07, -9.89, 17.16], [-13.69, -10.73, 31.76], [-6.91, -9.31, 31.32], [-11.24, -8.1, 31.43], [-15.59, -9.31, 30.54], [-9.08, -10.45, 30.42], [-13.22, -9.1, 29.64], [-6.49, -10.52, 29.18], [-6.43, -0.43, 29.21], [-10.84, -9.11, 28.8], [-9.48, -6.86, 28.25], [-8.43, -9.33, 27.92], [-12.94, -8.08, 27.12], [-6.11, -9.33, 26.88], [-10.41, -10.55, 26.61], [-14.87, -9.36, 25.84], [-8.25, -8.16, 25.51], [-12.46, -9.51, 24.93], [-5.73, -0.76, 24.48], [-11.28, -7.11, 24.49], [-10.08, -9.51, 24.05], [-3.21, -0.76, 23.46], [-7.68, -9.38, 23.15], [-12.14, -10.58, 22.38], [-5.35, -9.37, 22.2], [-9.57, -8.05, 21.88], [-14.11, -9.39, 21.07], [-7.41, -10.58, 20.76], [-11.62, -9.11, 20.27], [-10.47, -6.83, 19.79], [-4.87, -0.38, 19.79], [-9.21, -9.09, 19.47], [-8.6, -0.73, 16.96], [-6.82, -9.13, 18.74], [-2.61, -3.34, 31.76], [-6.91, -1.92, 31.32], [-11.24, -0.71, 31.43], [-4.52, -1.92, 30.54], [-9.08, -3.07, 30.42], [-2.14, -1.72, 29.64], [-6.49, -3.13, 29.18], [-11.97, -4.12, 29.21], [-10.84, -1.73, 28.8], [-15.02, -10.56, 28.25], [-8.43, -1.95, 27.92], [-1.86, -0.7, 27.12], [-6.11, -1.95, 26.88], [-10.41, -3.16, 26.61], [-3.79, -1.98, 25.84], [-8.25, -0.77, 25.51], [-1.38, -2.13, 24.93], [-11.27, -4.45, 24.48], [-5.74, -10.8, 24.49], [-10.08, -2.13, 24.05], [-8.74, -4.43, 23.46], [-7.67, -1.98, 23.15], [-12.22, -3.19, 22.39], [-5.33, -1.95, 22.12], [-9.64, -0.69, 21.85], [-3.04, -1.93, 21.02], [-7.42, -3.11, 20.75], [-11.72, -1.76, 20.21], [-15.92, -10.62, 19.62], [-10.49, -4.12, 19.99], [-9.3, -1.81, 19.44], [-2.49, -3.06, 18.46], [-7.58, -0.07, 19.52], [-8.15, -7.04, 31.76], [-12.45, -5.61, 31.32], [-5.7, -4.41, 31.43], [-10.06, -5.62, 30.54], [-3.54, -6.76, 30.42], [-7.68, -5.41, 29.64], [-12.03, -6.83, 29.18], [-6.43, -7.82, 29.21], [-5.3, -5.42, 28.8], [-3.94, -3.17, 28.25], [-2.89, -5.64, 27.92], [-7.4, -4.39, 27.12], [-11.65, -5.64, 26.88], [-4.87, -6.86, 26.61], [-9.33, -5.67, 25.84], [-2.71, -4.47, 25.51], [-6.92, -5.82, 24.93], [-5.73, -8.14, 24.48], [-5.74, -3.41, 24.49], [-4.54, -5.82, 24.05], [-14.29, -8.16, 23.49], [-13.23, -5.67, 23.17], [-6.63, -6.82, 22.35], [-10.89, -5.67, 22.17], [-4.1, -4.43, 21.81], [-8.55, -5.6, 21.05], [-13.05, -6.92, 20.88], [-6.18, -5.37, 19.98], [-4.95, -3.06, 19.77], [-4.97, -7.82, 20.07], [-3.82, -5.5, 19.29], [-8.4, -7.47, 17.56], [-12.5, -5.55, 18.88]], "relaxed_positions_A": [[-5.54, -5.53, 6.64], [-9.65, -2.77, 7.74], [-6.97, -2.77, 7.74], [-8.31, -5.54, 8.78], [-11.08, -1.37, 9.62], [-11.08, -4.16, 9.63], [-8.31, -2.77, 10.67], [-6.92, -5.54, 11.61], [-9.69, -5.54, 11.61], [-5.52, -2.76, 12.67], [-8.32, -4.14, 13.53], [-8.33, -1.36, 13.54], [-10.74, -5.58, 14.66], [-9.71, -2.7, 15.49], [-6.94, -2.75, 15.47], [-8.13, -4.27, 17.67], [-11.19, -1.49, 17.7], [-11.18, -4.12, 17.37], [-11.08, -5.53, 6.64], [-4.11, -2.77, 7.74], [-1.43, -2.77, 7.74], [-2.77, -5.54, 8.78], [-5.54, -1.37, 9.62], [-5.54, -4.16, 9.63], [-2.77, -2.77, 10.67], [-12.46, -5.54, 11.61], [-4.16, -5.54, 11.61], [-11.11, -2.8, 12.61], [-2.8, -4.11, 13.53], [-2.81, -1.35, 13.58], [-5.9, -5.58, 14.77], [-4.17, -2.67, 15.59], [-1.44, -2.71, 15.5], [-2.79, -5.46, 16.22], [-6.09, -1.48, 17.73], [-5.18, -4.17, 17.55], [-5.54, -11.07, 6.64], [-9.65, -8.31, 7.74], [-6.97, -8.31, 7.74], [-8.31, -11.08, 8.78], [-11.08, -6.91, 9.62], [-11.08, -9.7, 9.63], [-8.31, -8.31, 10.67], [-6.92, -11.08, 11.61], [-9.69, -11.08, 11.61], [-5.54, -8.28, 12.6], [-8.28, -9.76, 13.57], [-8.29, -7.0, 13.53], [-5.82, -0.0, 14.85], [-9.66, -8.47, 15.48], [-6.92, -8.43, 15.58], [-2.79, -0.05, 16.83], [-10.99, -6.91, 17.34], [-10.98, -9.68, 17.68], [-11.08, -11.07, 6.64], [-15.19, -8.31, 7.74], [-12.51, -8.31, 7.74], [-13.85, -11.08, 8.78], [-5.54, -6.91, 9.62], [-5.54, -9.7, 9.63], [-13.85, -8.31, 10.67], [-12.46, -11.08, 11.61], [-15.23, -11.08, 11.61], [-11.07, -8.35, 12.59], [-13.86, -9.66, 13.52], [-13.83, -6.87, 13.49], [-10.99, -0.04, 14.57], [-4.15, -8.18, 15.37], [-12.41, -8.23, 15.35], [-13.65, -8.53, 17.98], [-5.66, -6.97, 17.68], [-5.05, -9.9, 17.18], [-13.68, -10.75, 31.82], [-6.9, -9.32, 31.39], [-11.23, -8.12, 31.5], [-15.59, -9.33, 30.61], [-9.07, -10.47, 30.49], [-13.21, -9.12, 29.7], [-6.48, -10.54, 29.24], [-6.42, -0.45, 29.28], [-10.83, -9.13, 28.86], [-9.47, -6.88, 28.31], [-8.42, -9.35, 27.99], [-12.93, -8.1, 27.18], [-6.1, -9.35, 26.95], [-10.4, -10.57, 26.67], [-14.86, -9.38, 25.91], [-8.24, -8.18, 25.58], [-12.45, -9.53, 25.0], [-5.72, -0.77, 24.55], [-11.27, -7.12, 24.55], [-10.07, -9.53, 24.11], [-3.21, -0.79, 23.53], [-7.66, -9.39, 23.22], [-12.12, -10.58, 22.46], [-5.32, -9.39, 22.26], [-9.53, -8.09, 21.91], [-14.09, -9.41, 21.09], [-7.4, -10.58, 20.81], [-11.6, -9.16, 20.32], [-10.44, -6.87, 19.82], [-4.87, -0.4, 19.79], [-9.2, -9.15, 19.5], [-8.62, -0.78, 17.04], [-6.81, -9.18, 18.74], [-2.6, -3.36, 31.82], [-6.9, -1.94, 31.39], [-11.23, -0.73, 31.5], [-4.51, -1.94, 30.61], [-9.07, -3.08, 30.49], [-2.13, -1.73, 29.7], [-6.48, -3.15, 29.24], [-11.96, -4.14, 29.28], [-10.83, -1.74, 28.86], [-15.01, -10.57, 28.31], [-8.42, -1.97, 27.99], [-1.85, -0.71, 27.18], [-6.1, -1.96, 26.95], [-10.4, -3.18, 26.67], [-3.78, -1.99, 25.91], [-8.24, -0.79, 25.58], [-1.37, -2.15, 25.0], [-11.26, -4.47, 24.55], [-5.73, -10.82, 24.55], [-10.07, -2.14, 24.11], [-8.74, -4.45, 23.52], [-7.66, -2.01, 23.2], [-12.2, -3.2, 22.45], [-5.32, -1.95, 22.18], [-9.6, -0.72, 21.88], [-3.03, -1.92, 21.08], [-7.4, -3.09, 20.75], [-11.71, -1.77, 20.27], [-15.93, -10.62, 19.65], [-10.49, -4.16, 19.99], [-9.3, -1.82, 19.46], [-2.45, -3.06, 18.52], [-7.57, -0.07, 19.5], [-8.14, -7.05, 31.82], [-12.44, -5.63, 31.39], [-5.69, -4.42, 31.5], [-10.05, -5.63, 30.61], [-3.53, -6.78, 30.49], [-7.67, -5.43, 29.7], [-12.02, -6.84, 29.24], [-6.42, -7.83, 29.28], [-5.29, -5.44, 28.86], [-3.93, -3.19, 28.31], [-2.88, -5.66, 27.99], [-7.39, -4.41, 27.18], [-11.64, -5.66, 26.95], [-4.86, -6.87, 26.67], [-9.32, -5.69, 25.91], [-2.7, -4.48, 25.58], [-6.91, -5.84, 25.0], [-5.72, -8.16, 24.55], [-5.73, -3.43, 24.55], [-4.54, -5.84, 24.11], [-14.28, -8.2, 23.54], [-13.21, -5.69, 23.24], [-6.6, -6.8, 22.42], [-10.86, -5.68, 22.22], [-4.07, -4.44, 21.86], [-8.53, -5.59, 21.09], [-13.03, -6.94, 20.93], [-6.15, -5.36, 20.0], [-4.91, -3.06, 19.8], [-4.99, -7.84, 20.1], [-3.8, -5.51, 19.33], [-8.41, -7.52, 17.63], [-12.48, -5.57, 18.92]], "largest_force_eV_per_A": 0.015}, "notes_on_the_results": {"warnings": ["The joined cell has rearranged, moving an atom of Sr in SrPd₂ by 3.0 Å and an atom of Cu in Cu₆Sn₅ by 2.3 Å, and another search could end elsewhere.", "Alone, the slab of Cu₆Sn₅ has rearranged, moving an atom of Cu by 2.6 Å. Its bare levels are that slab's, and the work is measured against it."]}, "run_times": ["structure search with the learned potential PET-MAD and D3 (171 atoms): 684 s on 16 vCPUs (AMD EPYC).", "r²SCAN+rVV10 relaxation of a slab in our DFT code, 7 runs (72 to 171 atoms): 46 to 687 s each on 16 vCPUs (AMD EPYC, Intel Xeon).", "r²SCAN+rVV10 single point of a slab in our DFT code, 3 runs (171 atoms): 460 to 480 s each on 60 vCPUs (Intel Xeon).", "r²SCAN+rVV10 single point of a slab in our DFT code, 4 runs (72 to 99 atoms): 53 to 285 s each on 16 vCPUs (AMD EPYC, Intel Xeon)."]}